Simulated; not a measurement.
{"formula": "Ag5Al6", "space_group": "C2/m", "property": "electric field gradients and quadrupole couplings", "method": {"name": "r²SCAN", "program": "dft", "known_error": "In our tests on 74 crystals, 83 quadrupole couplings of various elements lay typically 10% from the measured ones, and within 25% four times in five, though small ones can be far off."}, "notes": ["The gradients are for atoms at rest. Vzz is the tensor's principal value of largest size. A coupling is the size of eQVzz/h, for the isotope's tabulated quadrupole moment Q (Stone, IAEA, INDC(NDS)-0833, 2021). A site's number counts its element's sites in the structure's order."], "caution": "Some of these results are doubtful; see the notes after them.", "values": {"sites": {"Ag1": {"Vzz_1e21_V_per_m2": -2.18, "asymmetry": 0.57}, "Ag2": {"Vzz_1e21_V_per_m2": -0.66, "asymmetry": 0.49}, "Ag3": {"Vzz_1e21_V_per_m2": null}, "Al1": {"Vzz_1e21_V_per_m2": -0.2, "asymmetry": 0.92, "Vzz_axis": "at 45° to its shortest bond (to Ag)", "isotope": "27Al", "quadrupole_coupling_size_MHz": 0.721, "highest_NQR_line_MHz": 0.193}, "Al2": {"Vzz_1e21_V_per_m2": -0.51, "asymmetry": 0.57, "Vzz_axis": "towards a neighbouring Al", "isotope": "27Al", "quadrupole_coupling_size_MHz": 1.8, "highest_NQR_line_MHz": 0.512}, "Al3": {"Vzz_1e21_V_per_m2": -0.65, "asymmetry": 0.39, "Vzz_axis": "at 35° to its shortest bond (to Ag)", "isotope": "27Al", "quadrupole_coupling_size_MHz": 2.3, "highest_NQR_line_MHz": 0.67}}}, "structure": {"cell": {"a": 9.301, "b": 2.881, "c": 13.492, "beta": 90.57}, "sites": [["Ag", "2a", 0, 0, 0], ["Ag", "4i", 0.1748, 0, 0.2806], ["Ag", "4i", 0.2661, 0, 0.9029], ["Al", "4i", 0.0969, 0, 0.6388], ["Al", "4i", 0.367, 0, 0.5416], ["Al", "4i", 0.4585, 0, 0.1788]], "relaxed_in": "r²SCAN", "starting_structure": "a calculated one from the Alexandria database"}, "ground_state": {"method": "r²SCAN", "program": "dft", "energy_above_hull_meV_per_atom": 28, "magnetic_order": "none"}, "notes_on_the_results": {"notes": ["In 10²¹ V/m², Vzz comes out as −0.63 (asymmetry 0.55) at Ag3. That isn't given as a value, since it changes much with the k-points.", "At Al1, a coarser mesh of k-points changes the gradient by 11%.", "By Löwdin's projections, Al1's p orbital along the axis of Vzz holds 0.81 electrons, and the two across it 0.71 each on average; Al2's p orbital along the axis of Vzz holds 0.71 electrons, and the two across it 0.71 each on average; Al3's p orbital along the axis of Vzz holds 0.95 electrons, and the two across it 0.81 each on average. These counts move charge from anions to cations, so they compare only between sites with like neighbours, and to about 0.03 electron. In our tests an imbalance of under 0.2 electron followed the gradient poorly.", "At Ag1 and Ag2, a coarser mesh of k-points may change the gradient by up to a quarter, or by 0.04 × 10²¹ V/m² where it is small.", "Where the asymmetry is near 1, Vzz's sign and axis say little."]}, "run_times": {"this_property": ["r²SCAN single point with electric field gradients, 2 runs (11 atoms): 10 s (576 k-points) and 13 s (1,152 k-points) on 16 vCPUs (AMD EPYC).", "r²SCAN single point (11 atoms, 576 k-points): 13 s on 16 vCPUs (AMD EPYC).", "Together these used 9.6 vCPU-minutes."]}}